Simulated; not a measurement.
{"formula": "YbOsB2", "space_group": "Pnma", "property": "orbital make-up of the electronic states", "method": {"name": "r²SCAN, with Löwdin's projections of the states", "program": "our DFT code", "known_error": "In our tests on 61 crystals, our DFT code and VASP agreed within 0.05 eV on a centre and 1 point on a share nine times in ten, but another choice of orbitals often changes a share by 10 to 60% of itself, and typically moves a centre by 0.1 eV, or by 0.3 for an early metal's d and 0.7 for a metal's p."}, "notes": ["Our DFT code projects the states on free atoms' orbitals, made orthogonal by Löwdin's method, and our own script averages over energy, so counts and shares are approximate.", "A shell's centre is the mean energy of the middle 80% of its filled states, over all its element's atoms, and its marks are the means around their 10% and 90% points. Its count includes its share of the bonds, so a formally empty shell has one too.", "Energies are from the Fermi level, and states are counted down to −12 eV, or −17 for Yb 5d and B 2p. A shell may have gaps between its marks, so its centre is a mean and needn't be a level. Weight in a distant band can pull a mark far out, and the centre too.", "Densities of states are of both spins, and are converged to about 5%, except beside narrow peaks and in dips. Those at the Fermi level are averaged over about 0.1 eV, so beside a steep edge they take in its tail.", "The rest of the states lies in shells that aren't named, such as most elements' outer s, or in no orbital, as between the atoms. Most metals' empty p shells aren't projected on, so their neighbours' counts and shares take in part of that weight.", "The d shell of Yb is wide enough to take in part of the neighbours' states, so its weight in the filled states and at the Fermi level can be too high.", "These states are calculated without spin–orbit coupling, which would split Os 5d and Yb 4f.", "The remaining notes are on the crystal's structure and ground state.", "r²SCAN binds trivalent Yb too weakly, by about 0.6 eV for each Yb atom beyond its usual error, and divalent YbCl₂ by 0.4, in our tests against measurement. It also puts Yb's filled 4f levels too high, which narrows the gap of a compound of divalent Yb or closes it."], "caution": "The crystal's structure or ground state is in some doubt; see the notes after the results.", "structure": {"cell": {"a": 5.813, "b": 5.234, "c": 6.31}, "sites": [["Yb", "4c", 0.0107, 0.25, 0.1625], ["Os", "4c", 0.1804, 0.25, 0.6874], ["B", "8d", 0.1349, 0.5769, 0.4618]], "relaxed_in": "r²SCAN", "starting_structure": "a calculated one from the Materials Project"}, "values": {"filled_shells": {"Yb 5d": {"electrons_per_atom": 2.1, "centre_eV": -3.81, "lower_mark_eV": -10.0, "upper_mark_eV": -0.8}, "Yb 4f": {"electrons_per_atom": 13.5, "centre_eV": -0.58, "lower_mark_eV": -0.9, "upper_mark_eV": -0.3}, "Os 5d": {"electrons_per_atom": 6.7, "centre_eV": -3.32, "lower_mark_eV": -6.5, "upper_mark_eV": -1.0}, "B 2p": {"electrons_per_atom": 2.4, "centre_eV": -4.45, "lower_mark_eV": -8.8, "upper_mark_eV": -1.3}}, "states_at_the_fermi_level_per_eV_per_atom": 0.22, "mean_states_per_eV_per_atom_in_ranges_from_the_fermi_level": {"−1.5 to 0 eV": 2.61, "−0.3 to 0 eV": 1.26, "0 to 0.3 eV": 0.48, "0 to 1.5 eV": 0.35}, "shares_at_the_fermi_level_percent": {"Yb 4f": 54, "Os 5d": 20, "Yb 5d": 11, "B 2p": 11, "the rest": 4}, "states_at_the_fermi_level_per_eV_per_atom_of_its_element": {"Yb 5d": 0.098, "Yb 4f": 0.48, "Os 5d": 0.18, "B 2p": 0.046}}, "ground_state": {"method": "r²SCAN", "program": "our DFT code", "energy_above_hull_meV_per_atom": 0, "magnetic_order": "antiferromagnetic", "kind_of_order_is_decided_in_this_method": false}, "notes_on_the_results": {"notes": ["Within 1.5 eV of the Fermi level the density of states, per eV and atom and averaged over about 0.1 eV, is highest (7.04) at −0.65 eV. It stays above half of that from −0.78 to −0.28 eV. Within 1.5 eV of the Fermi level it is lowest (0.050) at +1.25 eV.", "The remaining notes are on the crystal's structure and ground state.", "The magnetic order is undecided, since the lowest states are too close to rank with confidence. Only some starts reach its moments, and DFT often gives such a metal moments that the real one lacks, so this one's may not be real.", "Spin–orbit coupling takes the ground state's density of states at the Fermi level from 0.22 to 0.54 per eV per atom. So large a change may come from a sharp peak, and is then unreliable.", "Spin–orbit coupling takes the ground state's largest spin moment from 0.21 to 0.13 μB."]}, "run_times": {"this_property": ["Our DFT code, r²SCAN single point with density of states (16 atoms, 252 k-points, 1,716-point k-mesh for the density of states, spin-polarised): 3.7 min on 16 vCPUs (AMD EPYC)."]}}